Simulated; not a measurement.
{"formula": "La2Ni3IrSi4", "space_group": "P-4m2", "property": "orbital make-up of the electronic states", "method": {"name": "r²SCAN, with Löwdin's projections of the states", "program": "our DFT code", "known_error": "In our tests on 61 crystals, our DFT code and VASP agreed within 0.05 eV on a centre and 1 point on a share nine times in ten, but another choice of orbitals often changes a share by 10 to 60% of itself, and typically moves a centre by 0.1 eV, or by 0.3 for an early metal's d and 0.7 for a metal's p."}, "notes": ["Our DFT code projects the states on free atoms' orbitals, made orthogonal by Löwdin's method, and our own script averages over energy, so counts and shares are approximate.", "A shell's centre is the mean energy of the middle 80% of its filled states, over all its element's atoms, and its marks are the means around their 10% and 90% points. Its count includes its share of the bonds, so a formally empty shell has one too.", "Energies are from the Fermi level, and states are counted down to −12 eV, or −17 for La 5d and Si 3p. A shell may have gaps between its marks, so its centre is a mean and needn't be a level. Weight in a distant band can pull a mark far out, and the centre too.", "Densities of states are of both spins, and are converged to about 5%, except beside narrow peaks and in dips. Those at the Fermi level are averaged over about 0.1 eV, so beside a steep edge they take in its tail.", "The rest of the states lies in shells that aren't named, such as most elements' outer s, or in no orbital, as between the atoms. Most metals' empty p shells aren't projected on, so their neighbours' counts and shares take in part of that weight.", "The d shell of La is wide enough to take in part of the neighbours' states, so its weight in the filled states and at the Fermi level can be too high.", "The f shell of La is empty in the free atom, so its count is mixed in from other states, and its weight in the filled states and at the Fermi level depends much on the projection.", "These states are calculated without spin–orbit coupling, which would split Ir 5d."], "caution": "The crystal's structure or ground state is in some doubt; see the notes after the results.", "structure": {"cell": {"a": 4.071, "c": 9.904}, "sites": [["La", "2g", 0, 0.5, 0.2596], ["Ni", "1a", 0, 0, 0], ["Ni", "2g", 0, 0.5, 0.6196], ["Ir", "1b", 0.5, 0.5, 0], ["Si", "1c", 0.5, 0.5, 0.5], ["Si", "1d", 0, 0, 0.5], ["Si", "2g", 0, 0.5, 0.8707]], "relaxed_in": "r²SCAN", "starting_structure": "a calculated one from the Alexandria database"}, "values": {"filled_shells": {"La 5d": {"electrons_per_atom": 2.4, "centre_eV": -2.97, "lower_mark_eV": -8.2, "upper_mark_eV": -0.4}, "La 4f": {"electrons_per_atom": 0.2, "centre_eV": -2.11, "lower_mark_eV": -5.5, "upper_mark_eV": -0.4}, "Ni 3d": {"electrons_per_atom": 8.8, "centre_eV": -2.32, "lower_mark_eV": -3.7, "upper_mark_eV": -1.2}, "Ir 5d": {"electrons_per_atom": 8.0, "centre_eV": -3.49, "lower_mark_eV": -5.7, "upper_mark_eV": -1.4}, "Si 3p": {"electrons_per_atom": 2.9, "centre_eV": -3.54, "lower_mark_eV": -7.6, "upper_mark_eV": -0.8}}, "states_at_the_fermi_level_per_eV_per_atom": 0.47, "mean_states_per_eV_per_atom_in_ranges_from_the_fermi_level": {"−1.5 to 0 eV": 0.63, "−0.3 to 0 eV": 0.47, "0 to 0.3 eV": 0.5, "0 to 1.5 eV": 0.43}, "shares_at_the_fermi_level_percent": {"La 5d": 29, "Si 3p": 26, "Ni 3d": 22, "Ir 5d": 10, "La 4f": 3, "the rest": 9}, "states_at_the_fermi_level_per_eV_per_atom_of_its_element": {"La 5d": 0.67, "La 4f": 0.077, "Ni 3d": 0.35, "Ir 5d": 0.48, "Si 3p": 0.31}}, "ground_state": {"method": "r²SCAN", "program": "our DFT code", "energy_above_hull_meV_per_atom": 0, "magnetic_order": "antiferromagnetic", "kind_of_order_is_decided_in_this_method": false}, "notes_on_the_results": {"notes": ["Within 1.5 eV of the Fermi level the density of states, per eV and atom and averaged over about 0.1 eV, is highest (0.82) at the lower end of that range. Within 1.5 eV of the Fermi level it is lowest (0.35) at +0.95 eV.", "The remaining notes are on the crystal's structure and ground state.", "The magnetic order is undecided, since the lowest states are too close to rank with confidence. DFT often gives a metal weak moments that the real one lacks, so this one's may not be real."]}, "run_times": {"this_property": ["Our DFT code, r²SCAN single point with density of states (20 atoms, 144 k-points, 1,008-point k-mesh for the density of states, spin-polarised): 3.3 min on 16 vCPUs (AMD EPYC)."]}}